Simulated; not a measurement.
{"subject": "Diffusion of one Cu adatom on Mo(110) with Ag in a quarter of its top layer", "series": ["Adatoms on Mo(110) with Ag in a quarter of its top layer, in which the adatom changes", "Cu adatoms on Mo(110), with a solute in a quarter of its top layer, in which the solute changes"], "substrate": "The cell has Ag₄Mo₆₀ and one adatom, in 10.89 × 10.89 Å at 109°, and is 22.2 Å high. It was cut from the bcc crystal (a = 3.143 Å in r²SCAN+rVV10), with close-packed rows along x, and its lowest 32 atoms are held. The added element's arrangement is a chosen model, p(2×2), and wasn't compared with others, such as mixed, clustered or misfitted ones. The clean slab was relaxed in each semilocal method, also from one random shake, which found nothing lower by over 0.02 eV. No other reconstruction was tried, whatever the real face does.", "method": {"r²SCAN+rVV10": "Plane-wave PAW in the DFT code, with a cutoff of 450 eV (the middle of a smooth one), 3 × 3 k-points centred on Γ, Gaussian smearing of 0.15 eV extrapolated to zero, and a dipole correction. Sites and saddles were run without spin, unless a test of each found a lower magnetic state. Each site and saddle is converged to 0.03 eV/Å on DFT's own forces, and each saddle's DFT curvature along its path is negative or nearly zero, unless a doubt says otherwise. Forces had an SCF tolerance of 1e-6 eV an atom, which is looser than the default. Each energy had the default, and the program's search for lower electronic states.", "PBEsol": "Converged in the same way at its own lattice constant (-0.4%), with a cutoff of 420 eV. Its points began at r²SCAN+rVV10's, and it had no search of its own for other sites or paths.", "RPBE": "Converged in the same way at its own lattice constant (+1.0%), with a cutoff of 420 eV. Its points began at r²SCAN+rVV10's, and it had no search of its own for other sites or paths.", "search": "The learned potential PET-MAD-S v1.6.0 and then PET-OMat-S v1.0.0, corrected to this case's 33 r²SCAN+rVV10 points, proposed the structures. From 14 unlike places it found 2 sites and traced 4 paths between sites, and 5 exchanges with one surface atom, of which DFT followed the lowest if it came within about 0.6 eV of the hops. Every energy here is DFT's, but which sites a saddle joins, and the stability of each point in other directions, rest on that corrected potential.", "left_out": "The energies have no zero-point or thermal part, and no spin–orbit coupling. The cell is neutral, and the surface has no defects but those named."}, "known_errors": ["No measurement on a strained, capped, alloyed or partly covered metal was compared. Against 87 measured barriers on flat faces, mostly of metals, r²SCAN+rVV10's median error is 26% (0.08 eV), more often too high than too low, which misses our mark of 20%. Between cases that share an adatom or a substrate and differ by over 0.1 eV, it has the right order in 169 of 186 pairs, with a mean error of 47% of the mean difference. The measurements have errors too, and those of different laboratories sometimes differ severalfold. On the 67 that all three have, the median errors are 25% in r²SCAN+rVV10, 26% in PBEsol and 19% in RPBE.", "Against 26 measured adsorption energies of metal atoms, nearly all on metals, r²SCAN+rVV10's median error is 26% (0.53 eV; always guessing the measured median gives 15%), and it binds too strongly in 21. That misses our mark of 10%.", "A harder search from other starts, begun on another potential, was made for 24 random cases of this sort. It changed none of 31 barriers by over 0.03 eV, and 2 more had a value in only one of the searches. Rearranged structures are only met by chance, and it met one over 0.1 eV below the usual search's lowest in 1 of those cases. In one its lowest site was 1.6 eV (20%) higher.", "In 15 random cases on flat metals, two more layers with a finer k-mesh and more vacuum changed barriers by a mean of 0.01 eV (2% of their mean size) and at most 0.03 eV, and adsorption energies by a mean of 0.04 eV (1% or less of their mean size) and at most 0.14 eV. In 1 case the larger cell gave no barrier. In one more the two cells' lowest sites were unlike structures, 2.8 eV apart.", "In 11 random cases on flat metals, a wider cell changed barriers by a mean of 0.01 eV (3% of their mean size) and at most 0.07 eV, and adsorption energies by a mean of 0.04 eV (1% of their mean size) and at most 0.11 eV. In one more the two cells' lowest sites were unlike structures, 1.1 eV apart."], "meanings": "An adsorption energy is from the clean slab and the free atom, and is negative where the atom binds. A barrier for hopping is the highest saddle on the lowest route that was found from the adatom's lowest site to a copy of it, less that site's energy. A structure counts as rearranged, and not as a site, if an atom of the slab has left its place, or if the adatom lies over 2 Å below where it would touch the slab from above (by covalent radii). In an exchange the adatom takes a surface atom's place, and that atom becomes the adatom. Its barrier also counts from the lowest site.", "energies_eV": {"barrier for hopping, in the easiest direction": {"r²SCAN+rVV10": 0.591, "PBEsol": 0.613, "RPBE": 0.537}, "barrier for exchange with a surface atom": {"r²SCAN+rVV10": 0.526, "PBEsol": 0.602, "RPBE": 0.448}, "adsorption energy": {"r²SCAN+rVV10": -3.789, "PBEsol": -3.784, "RPBE": -2.989}}, "agreement_between_methods": ["The barrier for hopping spans 0.076 eV among these 3 methods, or 13% of their mean size.", "The adsorption energy spans 0.800 eV among these 3 methods, or 23% of their mean size.", "Of the easiest hop and exchange, exchange is lower in r²SCAN+rVV10 and RPBE, while the two lie within 0.02 eV in PBEsol.", "They agree on the sign of each energy that more than one of them gives."], "rates_per_second": {"about": "At 25, 100, 250 and 400 °C, for crossing one copy of that saddle from the site that its barrier counts from, by transition-state theory with no tunnelling or recrossing. Every method takes r²SCAN+rVV10's prefactors, which treat the adatom alone, on a held slab, as a quantum harmonic oscillator. The prefactors haven't been checked against measurements, and an error of 0.1 eV in a barrier changes a rate 49-fold at 25 °C and 5.6-fold at 400 °C.", "hopping, in the easiest direction": {"prefactor": "2.1e12, 2.1e12, 2.1e12, 2.1e12 (from vibrations of 2.3, 3.1 and 5.1 THz at the site, and 3.1 and 5.6 THz across the saddle)", "r²SCAN+rVV10": "2.2e2, 2.2e4, 4.3e6, 8.0e7", "PBEsol": "9.2e1, 1.1e4, 2.6e6, 5.5e7", "RPBE": "1.8e3, 1.2e5, 1.4e7, 2.0e8", "fastest_over_slowest": "19, 11, 5.4, 3.7"}, "exchange with a surface atom": {"prefactor": "2.1e12, 2.1e12, 2.1e12, 2.1e12 (assumed to be that for hopping in the easiest direction, so these rates may be tenfold off or more)", "r²SCAN+rVV10": "2.7e3, 1.7e5, 1.8e7, 2.5e8", "PBEsol": "1.4e2, 1.6e4, 3.4e6, 6.6e7", "RPBE": "5.7e4, 1.9e6, 1.0e8, 9.4e8", "fastest_over_slowest": "4.0e2, 1.2e2, 30, 14"}}, "routes_in_r²SCAN+rVV10": {"barrier for hopping, in the easiest direction": "Routes of this height span the whole plane. On the corrected potential one of them has 2 moves, of 3.1 and 2.4 Å, and advances by (1.8, -5.1) Å.", "barrier for exchange with a surface atom": "On the corrected potential the Ag atom that is pushed out ends 3.1 Å from where the adatom was."}, "sites_and_saddles_in_r²SCAN+rVV10": {"lowest site": {"place": "0.3 Å from a long bridge (the lattice's own site)", "nearest_neighbours_A": "2 Mo at 2.55, 1 Mo at 2.68, 1 Ag at 2.80", "height_over_the_clean_slab's_outermost_atom_A": 1.41, "most_displaced_atom_of_the_slab": "Ag, by 0.17 Å", "adatom's_Bader_charge_e": -0.25, "adatom's_Hirshfeld_moment_muB": 0.0, "change_in_the_work_function_eV": -0.12, "atoms_around_the_adatom_A": "Cu 0.00 0.00 0.00; Mo -0.65 -1.56 -1.91; Mo 1.25 1.13 -1.91; Mo -1.60 1.13 -1.83; Ag 2.05 -1.45 -1.24; Ag -3.38 -1.48 -1.39; Ag 0.27 3.68 -1.39; Mo 0.30 -0.21 -3.94"}, "saddle of the hop": {"energy_over_the_lowest_site_eV": 0.591, "place": "0.5 Å from a short bridge", "nearest_neighbours_A": "1 Mo at 2.39, 1 Ag at 2.53", "height_over_the_clean_slab's_outermost_atom_A": 1.66, "most_displaced_atom_of_the_slab": "Ag, by 0.15 Å", "adatom's_Bader_charge_e": -0.09, "adatom's_Hirshfeld_moment_muB": 0.0, "change_in_the_work_function_eV": -0.18, "adatom's_rough_share_of_the_motion_along_the_path": 0.97, "atoms_around_the_adatom_A": "Cu 0.00 0.00 0.00; Mo 0.30 -0.86 -2.21; Ag -0.67 1.80 -1.64; Mo -2.39 -0.81 -2.06; Mo 2.05 1.66 -2.14; Mo 3.02 -0.87 -2.07; Ag 1.25 -3.37 -1.53"}, "saddle of the exchange": {"energy_over_the_lowest_site_eV": 0.526, "nearest_neighbours_A": "1 Ag at 2.47, 1 Mo at 2.51, 2 Mo at 2.62", "height_over_the_clean_slab's_outermost_atom_A": 1.15, "most_displaced_atom_of_the_slab": "Ag, by 1.70 Å, with its neighbours 1 Cu at 2.47, 1 Mo at 2.77, 2 Mo at 2.79 Å", "adatom's_Bader_charge_e": -0.29, "adatom's_Hirshfeld_moment_muB": 0.0, "change_in_the_work_function_eV": -0.08, "adatom's_rough_share_of_the_motion_along_the_path": 0.46, "atoms_around_the_adatom_A": "Cu 0.00 0.00 0.00; Ag 1.42 2.01 0.15; Mo -1.11 -1.57 -1.61; Mo 1.65 -1.24 -1.61; Mo -1.72 1.14 -1.61; Mo -0.14 -0.20 -3.72; Mo -0.09 3.55 -1.62; Mo 3.38 1.10 -1.62"}, "end of the exchange": {"nearest_neighbours_A": "1 Ag at 2.55, 1 Mo at 2.56, 2 Mo at 2.62, 2 Mo at 2.71, 1 Mo at 2.75, 3 Mo at 2.97", "height_over_the_clean_slab's_outermost_atom_A": -0.49, "most_displaced_atom_of_the_slab": "Ag, by 2.05 Å, with its neighbours 1 Cu at 2.55, 1 Mo at 2.76, 2 Mo at 2.93 Å", "place": "in the place of the atom that it pushed out", "adatom's_Bader_charge_e": -0.39, "adatom's_Hirshfeld_moment_muB": 0.0, "change_in_the_work_function_eV": -0.26, "atoms_around_the_adatom_A": "Cu 0.00 0.00 0.00; Ag 0.88 1.24 2.04; Mo -0.84 -1.18 -2.11; Mo 1.02 -2.42 0.01; Mo -2.62 0.16 0.01; Mo 2.71 0.14 0.04; Mo -0.77 2.60 0.04; Mo 1.04 1.46 -2.08; Mo -1.71 -2.42 0.02; Mo 1.86 -1.11 -2.04; Mo -1.66 1.38 -2.04; Mo 1.96 2.78 0.03"}, "other site 1": {"energy_over_the_lowest_site_eV": 0.199, "place": "0.2 Å from a long bridge (the lattice's own site)", "nearest_neighbours_A": "1 Mo at 2.46, 1 Ag at 2.49, 1 Mo at 2.81, 1 Mo at 2.82", "height_over_the_clean_slab's_outermost_atom_A": 1.44, "most_displaced_atom_of_the_slab": "Ag, by 0.42 Å", "adatom's_Bader_charge_e": -0.19, "adatom's_Hirshfeld_moment_muB": 0.0, "change_in_the_work_function_eV": -0.15, "atoms_around_the_adatom_A": "Cu 0.00 0.00 0.00; Mo 0.87 1.25 -1.93; Ag -1.25 -1.75 -1.26; Mo 1.51 -1.44 -1.88; Mo -1.87 0.96 -1.88; Mo -0.11 -0.14 -4.01; Mo 3.52 1.18 -1.93; Mo -0.07 3.72 -1.93"}}, "clean_surface": {"work_function_eV": {"r²SCAN+rVV10": 4.73, "PBEsol": 4.72, "RPBE": 4.46}, "top_layer's_d_band_centre_from_the_Fermi_level_eV": {"r²SCAN+rVV10": {"Ag": -4.48, "Mo": -0.18}}}, "free_atom": {"moment_muB": {"r²SCAN+rVV10": 1.0, "PBEsol": 1.0, "RPBE": 1.0}}, "run_times": ["r²SCAN+rVV10 relaxation of a bulk metal in the DFT code (1 atoms): 9 s on 8 vCPUs (AMD EPYC).", "r²SCAN+rVV10 relaxation of a clean slab (64 atoms): 427 s on 16 vCPUs (AMD EPYC).", "search for sites and paths on the learned potential PET-MAD-S v1.6.0 (65 atoms): 879 s on 8 vCPUs (AMD EPYC).", "r²SCAN+rVV10 single points that steer the search in the DFT code, 7 runs (65 atoms): 97 to 623 s each on 16 vCPUs (AMD EPYC, Intel Xeon, Intel Xeon Platinum 8488C).", "search for sites and paths on the learned potential PET-OMat-S v1.0.0, corrected to the DFT points so far (65 atoms): 283 s on 16 vCPUs (AMD EPYC).", "search for sites and paths on the learned potential PET-OMat-S v1.0.0, corrected to the DFT points so far, 3 runs (65 atoms): 334 to 458 s each on 8 vCPUs (AMD EPYC).", "r²SCAN+rVV10 points that settle a minimum, and its search for lower states, in the DFT code, 3 runs (65 atoms): 426 to 536 s each on 16 vCPUs (AMD EPYC).", "r²SCAN+rVV10 points that settle a saddle, and its search for lower states, in the DFT code, 2 runs (65 atoms): 528 to 775 s each on 16 vCPUs (AMD EPYC, Intel Xeon).", "r²SCAN+rVV10 single point of a clean slab, with the search for lower states, in the DFT code (64 atoms): 507 s on 16 vCPUs (AMD EPYC).", "r²SCAN+rVV10 states of a free atom in the DFT code (1 atoms): 31 s on 8 vCPUs (AMD EPYC).", "r²SCAN+rVV10 single points for the adatom's vibrations in the DFT code, 2 runs (65 atoms): 284 to 520 s each on 16 vCPUs (AMD EPYC, Intel Xeon).", "PBEsol relaxation of a bulk metal in the DFT code (1 atoms): 7 s on 8 vCPUs (AMD EPYC).", "PBEsol relaxation of a clean slab, 2 runs (64 atoms): 31 to 368 s each on 16 vCPUs (AMD EPYC).", "PBEsol single point of a clean slab, with the search for lower states, in the DFT code (64 atoms): 303 s on 16 vCPUs (AMD EPYC).", "PBEsol states of a free atom in the DFT code (1 atoms): 11 s on 8 vCPUs (AMD EPYC).", "PBEsol points that settle a minimum, and its search for lower states, in the DFT code, 2 runs (65 atoms): 242 to 418 s each on 16 vCPUs (AMD EPYC).", "PBEsol points that settle a saddle, and its search for lower states, in the DFT code, 2 runs (65 atoms): 247 to 625 s each on 16 vCPUs (AMD EPYC, Intel Xeon).", "RPBE relaxation of a bulk metal in the DFT code (1 atoms): 7 s on 8 vCPUs (AMD EPYC).", "RPBE relaxation of a clean slab, 2 runs (64 atoms): 35 to 305 s each on 16 vCPUs (AMD EPYC).", "RPBE single point of a clean slab, with the search for lower states, in the DFT code (64 atoms): 312 s on 16 vCPUs (AMD EPYC).", "RPBE states of a free atom in the DFT code (1 atoms): 11 s on 8 vCPUs (AMD EPYC).", "RPBE points that settle a minimum, and its search for lower states, in the DFT code, 2 runs (65 atoms): 468 to 510 s each on 16 vCPUs (AMD EPYC, Intel Xeon).", "RPBE points that settle a saddle, and its search for lower states, in the DFT code, 2 runs (65 atoms): 433 to 671 s each on 16 vCPUs (AMD EPYC 9755, Intel Xeon 6975P-C)."]}